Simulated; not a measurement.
{"formula": "Zr3SnB", "space_group": "Cmcm", "property": "plasma frequency and Fermi velocity", "method": {"name": "r²SCAN", "program": "The DFT code and BoltzTraP2 26.3.1", "known_error": "In our tests on 28 metals, its plasma frequencies missed the measured ones by 13% in the median and were mostly too high, most of all in the magnets Fe and FeSn, at 1.7 and 2.6 times the measured."}, "notes": ["BoltzTraP2 interpolated the bands from 197 irreducible k-points. The sums over the Fermi surface are at 300 K, without spin–orbit coupling. The plasma frequency is Drude's, unscreened. All electrons are taken to have one mean free path λ, which isn't calculated. Correlations that make electrons heavier are left out."], "values": {"plasma_frequency_eV": 3.78, "rms_fermi_velocity_1e5_m_per_s": 4.56, "resistivity_times_mean_free_path_1e-16_ohm_m2": 16.1, "lowest_plasma_frequency_eV": 2.71, "highest_plasma_frequency_eV": 5.3, "resistivity_times_mean_free_path_along_best_axis_1e-16_ohm_m2": 8.42, "resistivity_times_mean_free_path_along_worst_axis_1e-16_ohm_m2": 30.0}, "structure": {"cell": {"a": 3.567, "b": 11.812, "c": 9.437}, "sites": [["Zr", "4c", 0, 0.0392, 0.25], ["Zr", "8f", 0, 0.3702, 0.0399], ["Sn", "4c", 0, 0.7513, 0.25], ["B", "4a", 0, 0, 0]], "relaxed_in": "r²SCAN", "starting_structure": "a calculated one from the Open Quantum Materials Database"}, "ground_state": {"method": "r²SCAN", "program": "dft", "energy_above_hull_meV_per_atom": 29, "magnetic_order": "none"}, "notes_on_the_results": {"notes": ["The plasma frequency is 5.30 eV along a, 2.72 along b and 2.71 along c, with a root mean square of 3.78. On their own k-mesh, these sums have 0.52 states per eV and atom at the Fermi level.", "The resistivity times λ is 8.42 × 10⁻¹⁶ Ω m² along a, 29.0 along b and 30.0 along c, with a harmonic mean of 16.1."]}, "run_times": {"this_property": ["r²SCAN single point with band energies, 3 runs (10 atoms, 288 k-points): from 10 s (bands at 320 k-points) to 12 s (bands at 88 k-points) on 16 vCPUs (AMD EPYC), summing to 33 s.", "BoltzTraP2, band interpolation and Boltzmann transport, 2 runs (10 atoms, 6 bands): 3 s (88 irreducible k-points) and 3 s (197 irreducible k-points) on 4 vCPUs (AMD EPYC).", "Together these used 9.2 vCPU-minutes."]}}